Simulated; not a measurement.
{"formula": "CsPbBr3", "space_group": "Pnma", "property": "relaxed structure and ground state", "method": {"name": "r²SCAN", "program": "dft", "spin_orbit_shift_from": {"band gap": "r²SCAN+SOC", "formation energy": "r²SCAN+SOC"}, "in_general": "The crystal is relaxed with density functional theory in a plane-wave PAW code, using r²SCAN, a meta-GGA functional, with spin. DFT starts from a learned potential's guess (PET-MAD or PET-OMat) where that lies near the starting structure, and from the starting structure too where the guess goes far. A few collinear magnetic orders are tried wherever a moment survives, and the relaxation keeps the starting symmetry unless such an order lowers it. All this is at 0 K, for perfectly ordered crystals, without zero-point energy, spin–orbit coupling, a Hubbard U or long-range dispersion forces."}, "values": {"volume_Å3_per_atom": 40.55, "density_g_per_cm3": 4.75, "formation_energy_eV_per_atom": -1.498, "cohesive_energy_eV_per_atom": 3.0, "band_gap_eV": 2.41, "least_direct_gap_eV": 2.41, "formation_energy_with_spin_orbit_eV_per_atom": -1.441, "band_gap_with_spin_orbit_eV": 1.27, "magnetic_order": "none"}, "structure": {"cell": {"a": 8.454, "b": 11.804, "c": 8.128}, "sites": [["Cs", "4c", 0.0618, 0.25, 0.4815], ["Pb", "4a", 0, 0, 0], ["Br", "4c", 0.4912, 0.25, 0.5692], ["Br", "8d", 0.2032, 0.536, 0.6998]], "relaxed_in": "r²SCAN", "starting_structure": "a measured one from the Crystallography Open Database", "before_relaxation": {"space_group": "Pnma", "cell": {"a": 8.244, "b": 11.735, "c": 8.198}, "sites": [["Cs", "4c", 0.031, 0.25, 0.493], ["Pb", "4a", 0, 0, 0], ["Br", "4c", 0.4963, 0.25, 0.5455], ["Br", "8d", 0.2065, 0.5239, 0.7061]]}}, "measured": ["Measured at an unlisted temperature: a = 8.244 Å, b = 11.735 Å and c = 8.198 Å (Stoumpos et al., Crystal Growth & Design, 2013; COD 4510745). The relaxed volume is 2.3% larger. In the measured cell, the relaxed fractional coordinates put every atom within 0.28 Å of its measured place."], "notes_on_the_results": {"notes": ["Relaxed CsPbBr₃: space group Pnma, 20 atoms in the primitive cell, 40.55 Å³ per atom, 4.75 g/cm³", "Neighbours: Cs has 9 Br (8 at 3.68 to 4.00 and 1 at 4.52 Å) [1 more Br at 4.88 Å]. Pb has 6 Br (2 at 3.00, 2 at 3.01 and 2 at 3.02 Å) [PbBr₆ octahedron]. Br1 has 2 Pb at 3.00 Å (158° apart) and 3 Cs (2 at 3.70 and 1 at 4.52 Å). Br2 has 2 Pb at 3.01 and 3.02 Å (153° apart) and 3 Cs (1 at 3.68, 1 at 3.95 and 1 at 4.00 Å).", "DFT ends in this structure both from the starting structure and from a learned potential's guess.", "Formation energy: −1.498 eV per atom, from bcc Cs (space group Im-3m), fcc Pb (space group Fm-3m) and solid Br₂ (space group Cmce).", "Magnetism: no moments survive from a start with parallel spins.", "Band gap (r²SCAN): 2.41 eV, direct, at Γ.", "Band gap in r²SCAN, with spin–orbit coupling: 1.27 eV, against 2.41 eV without it. With it the gap is direct, or nearly so.", "In r²SCAN the coupling raises the formation energy by 0.057 eV per atom, to −1.441."]}, "run_times": {"this_calculation": ["r²SCAN single point, 3 runs (20 atoms): from 7 s (8 k-points) to 44 s (18 k-points, spin-polarised) on 4 vCPUs (AMD EPYC), summing to 93 s.", "r²SCAN relaxation, 2 runs (20 atoms): 37 s (18 k-points, 8 steps) and 43 s (72 k-points, 3 steps) on 16 vCPUs.", "r²SCAN relaxation (20 atoms, 8 k-points, 7 steps): 66 s on 4 vCPUs (AMD EPYC).", "r²SCAN single point with band energies (20 atoms, 18 k-points, bands at 47 k-points): 15 s on 16 vCPUs (AMD EPYC).", "r²SCAN single point with band energies (20 atoms, 18 k-points, bands at 4 k-points): 13 s on 4 vCPUs (AMD EPYC).", "r²SCAN+SOC single point with band energies, 2 runs (20 atoms, 8 k-points): 86 s (bands at 10 k-points) and 12 min (with a search for the band edges over many further k-points) on 16 vCPUs (AMD EPYC).", "Together these used 4.1 vCPU-hours."]}}